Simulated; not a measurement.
{"conductor": "MoSi2 (C11b)", "boundary": "(112)[1-10] symmetric tilt boundary", "disorientation_deg": 60, "guest": "Mo in place of Si", "series": ["The resistance that guests add to the (112)[1-10] symmetric tilt boundary of MoSi2 (C11b)", "The resistance that Mo adds to conductors' grain boundaries"], "method": "Landauer transmission at zero bias between two semi-infinite perfect crystals, from plane-wave PAW DFT in our DFT code, in r²SCAN, PBEsol and LAK (the meta-GGA of Lebeda, Aschebrock and Kümmel), all on one structure. The junction's potential comes from a slab of 428 atoms, with about 25 Å or more of each crystal, k-points that span 38 Å or more, a Gaussian smearing of 0.1 eV and no search for lower electronic states. Each crystal's potential comes from a bulk run of its own. The plane waves fade out smoothly around 450 eV in r²SCAN, 300 eV in PBEsol and 570 eV in LAK. The conductance per area, G, is averaged over the electrons' energies at 300 K, with the atoms at rest, and is summed over 797 inequivalent k-points in r²SCAN, which the program refined. With G₁ and G₂ the perfect crystals' ballistic conductances, the specific resistance is 1/G − (1/G₁ + 1/G₂)/2, a formula that takes the arriving electrons' directions to be randomised. 1 fΩ m² is 10⁻¹⁵ Ω m². Those sizes and methods are of the cell with 1.22 guests per nm². The clean boundary has the same cutoffs, in its own repeat.", "structure_found_by": "The clean boundary is flat, ordered and at 0 K. 1,605 trials on interatomic potentials, ranked by the learned potential PET-MAD, proposed its forms, at the crystal's own composition. r²SCAN relaxed the best in a periodic bicrystal, whose boundaries are about 14 Å apart, and this is the lowest that ended soundly, or the simplest that ties with it. It was then set between two perfect crystals at r²SCAN's lattice, which were held at the offset of that bicrystal's grains, and r²SCAN relaxed the 21 Å between them again, in a slab with about 7 Å or more of each. At 1.22 guests per nm², a learned potential proposed the guest's sites, r²SCAN relaxed 4 of them, and the lowest sound one was taken. Every cell was relaxed as a bicrystal with guests at one of its two boundaries, whose grains could part and slide, and then between perfect crystals as the clean one was. The guests are an ordered array, and not a random one. The dilute guest had no moment over 0.1 μB, so no cell has spin.", "tests": "On 15 ordered grain boundaries in 11 conductors, 25 Å of each crystal in the slab changed the resistance by at most 0.5%. Relaxing a region about 10 Å thicker around each of those boundaries changed its resistance by at most 2%. As a second code, SIESTA with TBtrans repeated 200 of our smaller ordered boundaries in PBEsol, on the same structures and by the same formula. Of those, 95 had a guest, and 183 were drawn at random. It gave no result on 2 more. Our DFT code's whole resistance differed from SIESTA's by a median 1.3%, and by at most 20%. In seven null tests, in which the guest was the host's own atom in a shaken supercell, the resistance came within 1.5% of the clean boundary's, and our margin for a real change is twice that. Without the refined run, what the guests add in the main method moved by a median 0.2% of the clean boundary's resistance, and by at most 3%, in 51 cells of 19 cases. A null test at copper's coherent twin was then 3.6% off, so without that run the margin is 7% at a boundary that reflects under a tenth. None of those 51 cells was of this crystal.", "lab_check": "We found no usable measurement of what a known amount of an impurity adds to a boundary's resistance. On elemental metals' clean boundaries this method missed its lab check, as in earlier studies, since real polycrystals resisted up to several times as much.", "the_dilute_site": {"about": "In r²SCAN, PBEsol and RPBE, on r²SCAN's structures, scaled to each method's lattice, at a fixed length and at 0 K. A negative energy favours the boundary over the guest's lowest such site in the bulk. This crystal's defects settle slowly with the cell, but for Si sites at this twin the errors of the bulk's cell and of the boundary's mostly cancel. In 20 tests, twice the area moved such an energy by about 0.04 eV on average (3 to 6% of the mean size), and by 0.2 eV at most. The lab check above isn't of these energies.", "sort": "in place of Si", "distance_from_the_boundary's_plane_A": 0.0, "segregation_energy_eV": {"r²SCAN": -2.63, "PBEsol": -2.72, "RPBE": -2.54}}, "by_coverage": [{"guests_per_nm2": 1.22, "guests'_spacing_along_their_rows_and_between_those_A": [9.1, 9.1], "doubts": ["Some of these results are doubtful; see the notes after them."], "results": {"r²SCAN": {"specific_resistance_fOhm_m2": 10.3, "conductance_per_fOhm_m2": 0.05563, "perfect_crystal's_ballistic_conductance_per_fOhm_m2": 0.13, "percent_of_channels_reflected": 57.1, "program's_estimate_of_the_k_sum's_error_in_the_conductance_percent": 0.9}, "PBEsol": {"specific_resistance_fOhm_m2": 8.84, "conductance_per_fOhm_m2": 0.0634, "perfect_crystal's_ballistic_conductance_per_fOhm_m2": 0.144, "percent_of_channels_reflected": 56.0, "program's_estimate_of_the_k_sum's_error_in_the_conductance_percent": 1.0}, "LAK": {"specific_resistance_fOhm_m2": 12.0, "conductance_per_fOhm_m2": 0.04847, "perfect_crystal's_ballistic_conductance_per_fOhm_m2": 0.116, "percent_of_channels_reflected": 58.3, "program's_estimate_of_the_k_sum's_error_in_the_conductance_percent": 1.0}}, "clean_boundary's_specific_resistance_fOhm_m2": {"r²SCAN": 14.8, "PBEsol": 13.7, "LAK": 16.4}, "added_resistance_fOhm_m2": {"r²SCAN": -4.6, "PBEsol": -4.9, "LAK": -4.3}, "added_as_percent_of_the_clean": {"r²SCAN": -31, "PBEsol": -35, "LAK": -27}, "agreement": "All 3 methods with a value have it lower the resistance, by 27% to 35%.", "in_r²SCAN": {"guest's_neighbours_within_1.25_times_its_shortest_bonds_A": {"Si": [2.39, 2.65, 2.65, 2.65, 2.65], "Mo": [2.59, 2.59]}, "widening_over_the_clean_boundary_A": 0.02, "grains'_slide_from_the_start_A": 0.0, "largest_change_in_a_distance_under_3.5_A_from_the_start_A": 0.01, "guest's_Bader_charge_e": 0.36}, "notes_on_the_results": {"doubts": ["In r²SCAN and PBEsol and LAK this cell or the clean one lacks the second, refined self-consistent run, so their difference is less sure.", "That matters more in this crystal. ", "In the transmission's longer slab r²SCAN leaves a force of 0.11 eV/Å on a relaxed atom.", "In r²SCAN, PBEsol and LAK: a crystal has few channels. "]}}], "the_boundary": {"about": "In r²SCAN, for the clean boundary in the periodic bicrystal. A bond joins unlike atoms within 3.28 Å. An atom is disturbed if its neighbours lie, as a root mean square, over a tenth of the shortest bond from their places in either grain.", "lattice_constants_A": [3.202, 3.202, 7.818], "energy_J_m2": 1.623, "excess_volume_A3_per_A2": 0.39, "repeat's_area_A2": 20.5, "the_boundary's_plane_is": "a mirror", "disturbed_atoms_per_nm2": 34.2, "net_bonds_missing_per_nm2": 9.8, "shortest_distances_A": {"bicrystal": {"Mo–Mo": 3.16, "Mo–Si": 2.44, "Si–Si": 2.26}, "bulk": {"Mo–Mo": 3.2, "Mo–Si": 2.6, "Si–Si": 2.58}}}, "structure_at_1.22_guests_per_nm2": {"guest's_place_among_the_atoms_between_counted_from_0": 64, "repeat_in_the_plane_A": [[9.056, 0.0, 0.0], [4.528, 9.0347, 0.0]], "lower_crystal": {"fills_the_heights_below_A": 3.788, "vectors_A": [[0.0, 4.5174, 0.0], [-4.528, 0.0, 0.0], [2.264, 1.1347, 1.9591]], "atoms_A": [["Mo", 3.395, 3.949, 6.07], ["Si", 3.395, 1.681, 7.384], ["Si", 3.395, -0.547, 8.675]]}, "atoms_between_A": [["Mo", 10.187, 2.811, 4.111], ["Mo", 5.659, 2.812, 4.11], ["Mo", 10.187, 7.329, 4.11], ["Mo", 5.659, 7.33, 4.111], ["Si", 3.395, 6.212, 4.753], ["Si", 7.923, 6.212, 4.753], ["Si", 7.924, 1.694, 4.753], ["Si", 3.395, 1.694, 4.753], ["Si", 1.131, 0.543, 5.431], ["Si", 5.659, 0.54, 5.419], ["Si", 10.187, 5.058, 5.419], ["Si", 5.659, 5.058, 5.421], ["Mo", 3.395, 3.942, 6.072], ["Mo", 7.924, 3.942, 6.072], ["Mo", 12.452, 8.461, 6.072], ["Mo", 7.923, 8.461, 6.072], ["Si", 5.659, 7.343, 6.71], ["Si", 10.187, 7.343, 6.715], ["Si", 10.187, 2.826, 6.714], ["Si", 5.659, 2.825, 6.714], ["Si", 3.396, 1.67, 7.393], ["Si", 7.923, 1.67, 7.393], ["Si", 7.923, 6.195, 7.396], ["Si", 3.396, 6.195, 7.396], ["Mo", 5.659, 5.07, 8.011], ["Mo", 5.659, 0.555, 8.013], ["Mo", 10.187, 5.072, 8.013], ["Mo", 1.131, 0.556, 8.032], ["Si", 3.4, 3.959, 8.681], ["Si", 7.919, 3.959, 8.681], ["Si", 7.918, 8.479, 8.693], ["Si", 12.457, 8.479, 8.693], ["Si", 10.187, 2.784, 9.323], ["Si", 5.659, 7.336, 9.324], ["Si", 10.187, 7.323, 9.354], ["Si", 5.659, 2.808, 9.36], ["Mo", 7.923, 6.212, 9.999], ["Mo", 3.395, 6.212, 9.999], ["Mo", 3.389, 1.689, 10.008], ["Mo", 7.93, 1.689, 10.009], ["Si", 5.659, 0.542, 10.541], ["Si", 10.187, 5.074, 10.54], ["Si", 5.66, 5.085, 10.563], ["Si", 1.131, 0.565, 10.703], ["Si", 3.401, 3.952, 11.34], ["Si", 7.918, 3.952, 11.34], ["Si", 7.909, 8.467, 11.354], ["Si", 12.465, 8.467, 11.354], ["Mo", 5.659, 7.265, 11.875], ["Mo", 5.659, 2.806, 11.881], ["Mo", 10.187, 2.861, 11.896], ["Mo", 10.187, 7.33, 11.897], ["Si", 3.37, 1.723, 12.704], ["Si", 7.948, 1.723, 12.704], ["Si", 7.954, 6.265, 12.754], ["Si", 3.364, 6.265, 12.754], ["Si", 5.659, 0.5, 12.953], ["Si", 5.659, 4.982, 12.973], ["Si", 10.187, 5.029, 12.974], ["Mo", 3.353, 3.997, 14.11], ["Si", 5.659, 8.151, 14.11], ["Mo", 7.965, 3.997, 14.11], ["Mo", 8.054, 8.479, 14.11], ["Mo", 12.321, 8.479, 14.11], ["Mo", 1.131, 1.51, 14.11], ["Si", 10.187, 5.029, 15.247], ["Si", 5.659, 4.983, 15.247], ["Si", 5.659, 0.5, 15.267], ["Si", 7.954, 6.265, 15.466], ["Si", 3.364, 6.265, 15.466], ["Si", 3.371, 1.723, 15.516], ["Si", 7.948, 1.724, 15.516], ["Mo", 10.187, 2.861, 16.325], ["Mo", 10.187, 7.33, 16.323], ["Mo", 5.659, 2.806, 16.339], ["Mo", 5.659, 7.265, 16.344], ["Si", 12.465, 8.467, 16.867], ["Si", 7.909, 8.467, 16.867], ["Si", 3.401, 3.953, 16.881], ["Si", 7.918, 3.953, 16.881], ["Si", 1.131, 0.565, 17.518], ["Si", 5.66, 5.085, 17.657], ["Si", 5.66, 0.542, 17.68], ["Si", 10.188, 5.074, 17.681], ["Mo", 3.389, 1.689, 18.212], ["Mo", 7.93, 1.689, 18.212], ["Mo", 7.923, 6.212, 18.221], ["Mo", 3.396, 6.213, 18.221], ["Si", 5.659, 2.808, 18.86], ["Si", 10.187, 7.323, 18.866], ["Si", 5.66, 7.337, 18.896], ["Si", 10.187, 2.784, 18.898], ["Si", 7.918, 8.48, 19.528], ["Si", 12.457, 8.479, 19.528], ["Si", 3.4, 3.96, 19.54], ["Si", 7.919, 3.96, 19.54], ["Mo", 1.132, 0.556, 20.189], ["Mo", 5.66, 0.555, 20.208], ["Mo", 10.188, 5.073, 20.208], ["Mo", 5.66, 5.07, 20.21], ["Si", 7.923, 6.195, 20.825], ["Si", 3.396, 6.195, 20.825], ["Si", 3.396, 1.671, 20.827], ["Si", 7.923, 1.671, 20.827], ["Si", 10.188, 7.343, 21.505], ["Si", 5.66, 7.343, 21.51], ["Si", 10.188, 2.826, 21.506], ["Si", 5.66, 2.825, 21.507], ["Mo", 7.924, 3.943, 22.149], ["Mo", 3.395, 3.943, 22.149], ["Mo", 12.452, 8.461, 22.148], ["Mo", 7.923, 8.461, 22.148], ["Si", 5.66, 0.54, 22.802], ["Si", 1.132, 0.543, 22.789], ["Si", 10.188, 5.058, 22.802], ["Si", 5.66, 5.058, 22.799], ["Si", 7.924, 6.213, 23.468], ["Si", 3.396, 6.213, 23.468], ["Si", 7.924, 1.695, 23.467], ["Si", 3.395, 1.695, 23.467], ["Mo", 5.66, 2.812, 24.11], ["Mo", 10.188, 2.811, 24.109], ["Mo", 10.188, 7.329, 24.11], ["Mo", 5.66, 7.33, 24.109]], "upper_crystal": {"fills_the_heights_above_A": 24.432, "vectors_A": [[0.0, -4.5174, 0.0], [4.528, 0.0, 0.0], [-2.264, -1.1347, 1.9591]], "atoms_A": [["Mo", 7.924, -2.816, 18.232], ["Si", 7.924, -0.547, 19.546], ["Si", 7.924, 1.681, 20.836]]}}, "run_times": ["r²SCAN relaxation between two leads, in our DFT code (53 atoms): 12 s on one H200.", "r²SCAN relaxation of a bicrystal and its third vector, in our DFT code (168 atoms): 184 s on 32 vCPUs (Intel Xeon).", "r²SCAN relaxation of a bicrystal and its third vector, in our DFT code (168 atoms): 9 s on one H200.", "r²SCAN relaxation between two leads, in our DFT code (212 atoms): 445 s on 32 vCPUs (Intel Xeon).", "r²SCAN transmission in our DFT code (428 atoms): 1,603 s on one H100.", "PBEsol transmission in our DFT code (428 atoms): 803 s on one H100.", "LAK transmission in our DFT code (428 atoms): 1,588 s on one H100.", "r²SCAN transmission in our DFT code (107 atoms): 742 s on 32 vCPUs (Intel Xeon).", "PBEsol transmission in our DFT code (107 atoms): 229 s on 32 vCPUs (AMD EPYC).", "LAK transmission in our DFT code (107 atoms): 1,507 s on 32 vCPUs (Intel Xeon)."]}